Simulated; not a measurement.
{"formula": "KNdGeS4", "space_group": "P2_1", "property": "large polarons", "method": {"name": "r²SCAN+rVV10, by Fröhlich's model and Feynman's solution of it, from the band masses, the Born charges and the vibrations at Γ, with the response to a field in r²SCAN", "program": "our DFT code", "known_error": "In our tests on six simple semiconductors and halides, the electrons' coupling lay within 20% of the value that follows from measurements in five (listed by Devreese, arXiv:cond-mat/0004497) and was half of it in CuCl (whose measured phonon we took from memory), and holes, edges of d or f bands and compounds of Pb, Bi or Po weren't tested; none of those tests used our PAW files with 4f in the core."}, "notes": ["With 4f held in the core, the band edges are those of the other electrons, and the real crystal may have a 4f level between them.", "Masses are in electron masses, at the polar phonons' energy from each band edge, and α is the Fröhlich coupling. The model leaves out short-range forces, which can trap a carrier whatever its α.", "Here k is in the reciprocal vectors of the cell that is given.", "The remaining notes are on the crystal's structure and ground state.", "Nd is calculated as trivalent, with its 4f electrons held in the core, so their moment and levels are left out. Its PAW file is pslibrary's, regenerated with an added f projector that was set by agreement with VASP.", "The gap in r²SCAN+rVV10 is usually too narrow, but the 4f levels that are left out, above all Pr's and Tb's, can really lie inside a wide gap, and make the real one narrower still."], "values": {"electron_frohlich_coupling": 2.94, "electron_polaron_binding_meV": 86, "electron_polaron_mass_m_e": null, "hole_frohlich_coupling": 2.84, "hole_polaron_binding_meV": 85, "hole_polaron_mass_m_e": 2.2, "mean_longitudinal_polar_phonon_meV": 28}, "structure": {"cell": {"a": 6.591, "b": 6.696, "c": 8.566, "beta": 107.71}, "sites": [["K", "2a", 0.2331, 0, 0.4353], ["Nd", "2a", 0.2706, 0.0131, 0.9467], ["Ge", "2a", 0.2804, 0.4831, 0.1843], ["S", "2a", 0.0823, 0.4804, 0.3467], ["S", "2a", 0.0818, 0.4322, 0.9273], ["S", "2a", 0.4767, 0.7433, 0.7693], ["S", "2a", 0.4833, 0.7525, 0.2157]], "relaxed_in": "r²SCAN+rVV10", "starting_structure": "a calculated one from the Materials Project"}, "ground_state": {"method": "r²SCAN+rVV10", "program": "our DFT code", "energy_above_hull_meV_per_atom": 0, "magnetic_order_without_4f_moments": "none"}, "notes_on_the_results": {"notes": ["ε∞ is 4.57 and ε₀ is 9.50, and 1/ε∞ − 1/ε₀, as a mean over directions, is 0.112. The longitudinal polar modes that screen most lie between 13 and 53 meV. One mean stands for them only roughly.", "Electrons, at a point near k = (0.46, 0, −0.15): the conductivity mass is 1.1, and α uses ⟨√m⟩² = 1.4. Summed over the polar modes, α is 2.94, and with a mean phonon of 28 meV the length √(ħ/2mω) is 10.0 Å. The polaron is bound by 85.9 meV, and its mass is 2.5. With the band's anisotropy, the coupling adds to the polaron's mass, to first order, as α = 3.90 would in a round band. By direction and band, the masses run from about 0.58 to 20 or more, so one mass stands for them only roughly. The band is no ellipsoid, and by a rough estimate its warping could change the polaron's mass by over a fifth. So the polaron's mass counts as no value. Another valley at the zone-boundary point k = (0, 0, 0.5), 0.10 eV further from the gap, is left out.", "Holes, at Γ: the conductivity mass is 0.77, and α uses ⟨√m⟩² = 1.3. Summed over the polar modes, α is 2.84, and with a mean phonon of 29 meV the length √(ħ/2mω) is 10.0 Å. The polaron is bound by 84.7 meV, and its mass is 2.2. With the band's anisotropy, the coupling adds to the polaron's mass, to first order, as α = 4.87 would in a round band. By direction and band, the masses run from about 0.25 to 9.8 or more, so one mass stands for them only roughly. The band is no ellipsoid, and by a rough estimate its warping could change the polaron's mass by a tenth to a fifth.", "Each band within 0.12 eV of an edge is calculated out to 0.4 Å⁻¹ from it, and interpolated smoothly between the calculated directions. The conductivity mass is from the carriers' mean squared speed in those bands, by Boltzmann's weights. Their kT is set to two fifths of the phonons' energy, so that a parabolic band's current would be carried at that energy.", "For the coupling and the range of masses, a band is taken as a parabola in each direction, which understates α and the polaron's mass where it flattens further out. Where it doesn't reach the phonons' energy, the parabola is fitted where it comes nearest to that, and is rough. In the coupling, a split-off band counts by its Boltzmann factor at 300 K, or is left out if it's over 0.04 eV away and flat in some direction. A polaron's mass is the conductivity mass times the factor that Feynman's whole solution gives for the ellipsoid that best fits its band."]}, "run_times": {"this_property": ["Our DFT code, r²SCAN+rVV10 finite-difference Γ-point phonons with their ground state (14 atoms, 48 k-points): 25 min on 16 vCPUs (AMD EPYC).", "Our DFT code, r²SCAN DFPT permittivity and Born charges with their ground state (14 atoms, 48 k-points, 128-point k-mesh for the field's response in a reduced basis, 384-point k-mesh for the sum of the electric susceptibility): 2.5 min on 16 vCPUs (AMD EPYC).", "Our DFT code, r²SCAN+rVV10 single point with band energies, 2 runs (14 atoms, 24 k-points): 22 s (bands at 197 k-points) and 23 s (bands at 105 k-points) on 16 vCPUs (AMD EPYC).", "Our DFT code, r²SCAN+rVV10 single point with band energies, 4 runs (14 atoms, 24 k-points): from 15 s (bands at 1 k-point) to 19 s (bands at 5 k-points) on 4 vCPUs (AMD EPYC), summing to 68 s.", "Our DFT code, r²SCAN+rVV10 single point with band energies (14 atoms, 24 k-points, bands at 366 k-points): 38 s on 16 vCPUs (Intel Xeon).", "Together these used 7.7 vCPU-hours."]}}